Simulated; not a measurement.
{"formula": "SrLa2AlN", "space_group": "P4/mmm", "property": "plasma frequency and Fermi velocity", "method": {"name": "r²SCAN+rVV10", "program": "The DFT code and BoltzTraP2 26.3.1", "known_error": "In our tests on 28 metals, its plasma frequencies missed the measured ones by 13% in the median and were mostly too high, most of all in the magnets Fe and FeSn, at 1.7 and 2.6 times the measured."}, "notes": ["BoltzTraP2 interpolated the bands from 945 irreducible k-points. The sums over the Fermi surface are at 300 K, without spin–orbit coupling. The plasma frequency is Drude's, unscreened. All electrons are taken to have one mean free path λ, which isn't calculated. Correlations that make electrons heavier are left out."], "structure": {"cell": {"a": 5.091, "c": 5.18}, "sites": [["Sr", "1a", 0, 0, 0], ["La", "2e", 0, 0.5, 0.5], ["Al", "1c", 0.5, 0.5, 0], ["N", "1b", 0, 0, 0.5]], "relaxed_in": "r²SCAN+rVV10", "starting_structure": "a calculated one from the Alexandria database"}, "values": {"plasma_frequency_eV": 2.13, "rms_fermi_velocity_1e5_m_per_s": 2.92, "resistivity_times_mean_free_path_1e-16_ohm_m2": 33.4, "lowest_plasma_frequency_eV": 2.11, "highest_plasma_frequency_eV": 2.18, "resistivity_times_mean_free_path_along_best_axis_1e-16_ohm_m2": 32.0, "resistivity_times_mean_free_path_along_worst_axis_1e-16_ohm_m2": 34.2}, "ground_state": {"method": "r²SCAN+rVV10", "program": "dft", "energy_above_hull_meV_per_atom": 58, "magnetic_order": "none"}, "notes_on_the_results": {"notes": ["The plasma frequency is 2.11 eV in the ab plane and 2.18 along c, with a root mean square of 2.13. On their own k-mesh, these sums have 0.55 states per eV and atom at the Fermi level.", "The resistivity times λ is 34.2 × 10⁻¹⁶ Ω m² in the ab plane and 32.0 along c, with a harmonic mean of 33.4."]}, "run_times": {"this_property": ["r²SCAN+rVV10 single point with band energies, 2 runs (5 atoms, 320 k-points): 13 s (bands at 70 k-points) and 13 s (bands at 150 k-points) on 4 vCPUs (AMD EPYC).", "r²SCAN+rVV10 single point with band energies, 5 runs (5 atoms, 320 k-points): from 6 s (bands at 320 k-points) to 10 s (bands at 945 k-points) on 16 vCPUs (AMD EPYC), summing to 41 s.", "BoltzTraP2, band interpolation and Boltzmann transport, 4 runs (5 atoms, 5 bands): from 3 s (70 irreducible k-points) to 7 s (945 irreducible k-points) on 4 vCPUs (AMD EPYC), summing to 18 s.", "Together these used 14 vCPU-minutes."]}}